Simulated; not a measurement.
{"material": "amorphous SiO₂/largely crystalline HfO₂ with an oxide layer of 50% Cs and 50% Tl", "family": "dipole layers between amorphous silica and largely crystalline hafnia", "design": {"dopant": "Tl", "codopant": "Cs", "share": 50}, "added_cations_1e14_per_cm2": {"Cs": 3.63, "Tl": 3.63}, "method": "Learned potentials made this structure. NEP89 quenched the two films, and PET-MAD relaxed them, and then, with every mass set to 25 u, melted the middle of the stack at 5000 K, held it at 3200 K for 4.5 ps, cooled it to 1400 K in 9 ps and then to 100 K, and relaxed it. r²SCAN at 500 eV (PAW, Γ point, dipole correction) then relaxed it for up to 12 steps, towards 0.12 eV/Å. Atoms tagged 0 stayed where the potentials put them, and those tagged 2 moved as one body. The undoped stacks' and crystalline oxides' values were calculated beforehand in the DFT code, with the same PAW files. A threshold shift is the vacuum step of a blank, which is the same stack with a layer of HfO₂, less this stack's.", "check_against_measurements": "This method missed its check: for six elements, differences between mean shifts were 0.32 V off, where 0.25 was allowed and predicting no change gives 0.44. That supports a large change's direction, and not its size. The other quantities are unchecked. No measured shift was compared for Cs. No measured shift was compared for Tl.", "limits": "There is no silicon channel, gate metal or fixed charge, and the layer was put at the interface by hand. The potentials have no explicit long-range electrostatics. PET-MAD's energies favour large dipoles more than r²SCAN's do, so it probably exaggerates differences between layers. The slab's free faces can set its gap. The melt's height is fixed by an assumed volume for each oxide, which the added thickness mostly repeats.", "note": "This is one small glass. Its step scatters from glass to glass by 0.6 to 1.2 V, depending on the layer, so only the mean of many is a prediction. A state's shares are as the DFT code divides it among the atoms, and another division would give other shares.", "zero_of_the_shifts": "The blank only adds HfO₂ to HfO₂, which should shift nothing, yet its vacuum step lies 0.26 ± 0.05 V from that of the stack with no layer, for an unknown cause. So the zero of these shifts is unsure by about that much, and those from the blank were mostly more negative than the measured ones.", "threshold_shift_of_all_cells_V": {"mean": -1.722, "standard_error": 0.103, "cells": 122, "mean_from_the_stack_with_no_layer": -1.457}, "r2SCAN": {"vacuum_step_hafnia_less_silica_eV": 2.022, "slab_gap_eV": 1.226, "highest_filled_state_shares": {"Si": 0.0, "O": 0.57, "Hf": 0.05, "Tl": 0.36, "Cs": 0.02}, "lowest_empty_state_shares": {"Si": 0.07, "O": 0.39, "Hf": 0.0, "Tl": 0.5, "Cs": 0.04}, "threshold_shift_V": -4.327, "largest_force_left_eV_per_angstrom": 0.668, "dopants": {"Cs": {"effective_coordination_number": 4.32, "oxygen_bond_angstrom": 3.053, "share_of_its_oxygens_on_Si": 0.71, "share_of_its_oxygens_on_Hf": 0.35}, "Tl": {"effective_coordination_number": 3.78, "oxygen_bond_angstrom": 2.57, "share_of_its_oxygens_on_Si": 0.2, "share_of_its_oxygens_on_Hf": 0.8}}, "Si_O_Si_bridges": 45, "oxygens_on_one_Si": 5, "O_O_bonds": 0}, "structure_from_the_learned_potentials": {"cell_angstrom": [10.5, 10.5, 30.0], "elements": "Si O Si Si Si O O Si O O Si O O O O O Si O Si O O O O Si O Si Si O O O O Si O O O Si Si Si O O O Si Si Si Si O Si O O O O O O Si O O Si O O O O O O O O O Si O O Si O O Hf Hf O O O O Hf O Hf O O O O O O O Hf O O O O Hf Hf O O O Hf Hf O O Hf Hf O O O Hf O O O O O O O Hf Hf O Hf O O O O O O O O Hf O Hf O Hf Hf O O Hf O Hf O Hf O Hf Hf O Tl Tl O Cs O O Cs Tl Tl Cs Cs O", "tags": "000101000001100001110101011000110100001110110110101011000011010011101011212221211122111211212222122122212211221122212211112211121211211221221111111111111111", "positions_angstrom": [[4.517, 4.554, 6.267], [3.075, 4.313, 6.961], [4.161, 9.939, 6.284], [7.258, 0.518, 12.326], [8.043, 7.101, 6.35], [4.113, 0.468, 10.348], [4.951, 3.144, 5.611], [3.866, 0.668, 8.765], [1.1, 3.578, 8.627], [8.564, 9.489, 8.716], [5.426, 1.963, 6.628], [9.665, 0.765, 10.558], [10.132, 2.005, 12.819], [9.339, 2.092, 8.356], [1.422, 2.11, 6.52], [8.844, 5.83, 5.754], [1.598, 0.598, 7.101], [4.329, 10.314, 15.234], [3.516, 9.677, 11.169], [3.569, 7.141, 13.649], [9.036, 8.365, 6.412], [5.658, 6.542, 12.209], [6.899, 2.22, 7.193], [0.186, 5.993, 13.759], [2.257, 0.732, 8.579], [4.724, 6.802, 10.91], [8.854, 9.872, 10.265], [7.51, 6.721, 7.848], [4.508, 1.939, 7.982], [8.569, 0.456, 6.459], [1.899, 9.563, 10.939], [0.703, 9.053, 11.909], [5.689, 4.797, 7.374], [1.599, 5.289, 13.2], [2.621, 10.382, 6.065], [6.006, 6.187, 8.146], [9.541, 4.578, 6.469], [8.461, 1.982, 6.974], [3.256, 6.091, 11.258], [5.559, 6.122, 9.708], [9.846, 8.792, 11.02], [9.264, 9.726, 7.248], [2.484, 6.536, 12.636], [5.253, 7.111, 13.73], [1.624, 3.633, 7.074], [1.187, 7.565, 12.436], [9.864, 0.67, 13.789], [5.227, 0.574, 5.813], [5.847, 0.664, 13.044], [0.638, 4.596, 6.21], [9.393, 5.519, 13.024], [5.017, 7.252, 7.426], [0.409, 10.024, 13.188], [4.874, 10.041, 13.816], [9.304, 4.631, 8.103], [4.519, 5.859, 5.276], [5.155, 7.275, 5.799], [0.322, 10.137, 7.293], [7.423, 9.995, 11.05], [3.63, 9.963, 12.732], [6.736, 7.377, 5.415], [5.823, 6.261, 14.902], [4.384, 8.617, 5.378], [4.37, 9.854, 7.924], [4.336, 8.362, 10.69], [9.766, 3.422, 10.59], [9.307, 2.097, 11.424], [8.979, 3.137, 5.952], [5.75, 8.661, 13.679], [10.008, 3.449, 8.988], [0.278, 6.815, 15.051], [7.716, 2.019, 11.77], [3.751, 2.891, 23.204], [1.981, 6.473, 20.575], [8.994, 1.48, 22.718], [3.753, 1.519, 24.678], [2.003, 4.009, 22.901], [5.211, 10.395, 18.948], [0.252, 2.894, 23.199], [7.371, 2.668, 20.889], [5.516, 1.161, 20.581], [3.779, 5.348, 20.831], [5.499, 1.48, 22.718], [3.748, 6.778, 24.649], [9.889, 1.059, 15.319], [0.16, 0.059, 20.694], [7.386, 0.17, 20.472], [2.006, 9.265, 22.89], [5.537, 6.49, 20.533], [5.419, 5.012, 18.811], [7.251, 4.339, 24.722], [0.284, 7.845, 21.018], [3.748, 4.336, 24.724], [0.254, 8.149, 23.17], [5.499, 5.487, 24.287], [9.0, 4.006, 22.907], [5.256, 7.75, 18.904], [3.757, 9.575, 24.708], [9.004, 0.224, 24.295], [0.353, 9.077, 19.313], [5.499, 4.007, 22.912], [0.253, 4.339, 24.716], [7.254, 8.145, 23.174], [3.718, 3.849, 19.51], [0.25, 6.779, 24.642], [5.497, 6.734, 22.696], [3.717, 2.6, 21.09], [8.953, 6.457, 20.524], [5.508, 9.263, 22.892], [2.003, 6.738, 22.691], [9.092, 7.844, 19.013], [7.194, 7.813, 20.99], [7.248, 1.521, 24.679], [0.255, 9.576, 24.708], [0.253, 1.52, 24.669], [9.031, 1.283, 20.687], [3.755, 8.146, 23.171], [7.248, 6.779, 24.65], [7.167, 3.818, 19.112], [3.747, 0.085, 20.977], [0.28, 2.636, 21.092], [7.208, 5.344, 20.603], [8.995, 6.735, 22.692], [7.258, 9.576, 24.713], [10.005, 10.152, 17.865], [3.736, 7.853, 21.057], [2.096, 10.299, 19.042], [2.003, 5.487, 24.28], [9.529, 2.153, 18.927], [7.248, 2.892, 23.205], [0.247, 5.345, 20.838], [8.882, 1.173, 17.194], [9.001, 5.486, 24.282], [7.385, 10.443, 17.166], [2.006, 5.037, 19.01], [5.506, 0.224, 24.296], [2.007, 1.482, 22.716], [0.325, 3.868, 19.463], [9.003, 9.264, 22.89], [2.006, 0.225, 24.294], [9.061, 4.842, 19.003], [2.005, 1.196, 20.589], [3.715, 9.156, 19.522], [2.028, 7.817, 19.009], [4.174, 6.328, 17.008], [7.144, 9.085, 18.968], [8.386, 0.086, 13.406], [1.782, 9.263, 15.952], [5.395, 2.582, 19.187], [7.64, 2.866, 17.341], [8.24, 7.84, 15.918], [8.439, 6.25, 10.972], [5.228, 1.476, 16.827], [2.583, 2.974, 11.42], [7.256, 3.83, 14.538], [2.05, 2.576, 19.111]]}, "structure_after_r2SCAN": {"cell_angstrom": [10.5, 10.5, 30.0], "elements": "Si O Si Si Si O O Si O O Si O O O O O Si O Si O O O O Si O Si Si O O O O Si O O O Si Si Si O O O Si Si Si Si O Si O O O O O O Si O O Si O O O O O O O O O Si O O Si O O Hf Hf O O O O Hf O Hf O O O O O O O Hf O O O O Hf Hf O O O Hf Hf O O Hf Hf O O O Hf O O O O O O O Hf Hf O Hf O O O O O O O O Hf O Hf O Hf Hf O O Hf O Hf O Hf O Hf Hf O Tl Tl O Cs O O Cs Tl Tl Cs Cs O", "tags": "000101000001100001110101011000110100001110110110101011000011010011101011212221211122111211212222122122212211221122212211112211121211211221221111111111111111", "positions_angstrom": [[4.517, 4.554, 6.267], [3.075, 4.313, 6.961], [4.161, 9.939, 6.284], [7.541, 0.387, 12.5], [8.043, 7.101, 6.35], [4.204, 0.45, 10.317], [4.951, 3.144, 5.611], [3.866, 0.668, 8.765], [1.1, 3.578, 8.627], [8.564, 9.489, 8.716], [5.426, 1.963, 6.628], [9.8, 0.699, 10.508], [10.448, 1.794, 12.818], [9.339, 2.092, 8.356], [1.422, 2.11, 6.52], [8.844, 5.83, 5.754], [1.598, 0.598, 7.101], [4.296, 10.39, 15.121], [3.68, 9.601, 11.092], [3.702, 6.834, 13.68], [9.036, 8.365, 6.412], [5.8, 6.624, 12.138], [6.899, 2.22, 7.193], [0.47, 5.337, 14.082], [2.257, 0.732, 8.579], [4.815, 6.762, 10.877], [9.006, 9.788, 10.282], [7.51, 6.721, 7.848], [4.508, 1.939, 7.982], [8.569, 0.456, 6.459], [2.076, 9.496, 10.86], [0.908, 8.893, 11.804], [5.689, 4.797, 7.374], [1.755, 5.033, 13.107], [2.621, 10.382, 6.065], [6.006, 6.187, 8.146], [9.541, 4.578, 6.469], [8.461, 1.982, 6.974], [3.413, 5.992, 11.222], [5.655, 6.05, 9.692], [10.046, 8.675, 10.896], [9.264, 9.726, 7.248], [2.601, 6.341, 12.603], [5.382, 6.874, 13.752], [1.624, 3.633, 7.074], [1.411, 7.426, 12.302], [10.231, 0.469, 13.851], [5.227, 0.574, 5.813], [6.104, 0.434, 13.169], [0.638, 4.596, 6.21], [9.639, 4.735, 13.545], [5.017, 7.252, 7.426], [0.641, 9.797, 13.12], [5.023, 9.874, 13.871], [9.304, 4.631, 8.103], [4.519, 5.859, 5.276], [5.155, 7.275, 5.799], [0.322, 10.137, 7.293], [7.665, 9.863, 11.208], [3.902, 9.748, 12.656], [6.736, 7.377, 5.415], [6.133, 5.863, 14.652], [4.384, 8.617, 5.378], [4.37, 9.854, 7.924], [4.446, 8.296, 10.501], [9.778, 3.349, 10.595], [9.535, 1.983, 11.489], [8.979, 3.137, 5.952], [5.802, 8.45, 13.98], [10.008, 3.449, 8.988], [0.705, 6.264, 15.26], [7.966, 1.887, 11.943], [4.57, 2.021, 23.608], [2.802, 5.662, 20.987], [9.814, 0.61, 23.123], [4.572, 0.648, 25.082], [2.823, 3.139, 23.306], [5.886, 9.592, 19.247], [1.072, 2.024, 23.603], [8.189, 1.837, 21.359], [6.32, 0.236, 20.977], [4.605, 4.497, 21.257], [6.319, 0.61, 23.122], [4.568, 5.908, 25.053], [10.596, 0.764, 15.354], [0.917, -0.783, 21.029], [8.148, -0.678, 20.8], [2.826, 8.395, 23.294], [6.337, 5.695, 20.926], [6.186, 4.112, 19.157], [8.071, 3.469, 25.127], [1.164, 7.054, 21.44], [4.567, 3.466, 25.128], [1.074, 7.279, 23.574], [6.319, 4.617, 24.692], [9.819, 3.136, 23.311], [5.729, 6.762, 19.271], [4.577, 8.705, 25.112], [9.824, -0.646, 24.7], [1.11, 8.218, 19.664], [6.319, 3.136, 23.316], [1.073, 3.469, 25.121], [8.074, 7.275, 23.578], [4.556, 2.998, 19.952], [1.07, 5.908, 25.046], [6.316, 5.864, 23.1], [4.518, 1.729, 21.494], [9.777, 5.619, 20.907], [6.328, 8.393, 23.297], [2.823, 5.868, 23.096], [10.217, 6.782, 19.365], [8.014, 6.924, 21.411], [8.068, 0.651, 25.084], [1.075, 8.706, 25.112], [1.073, 0.65, 25.073], [9.766, 0.41, 21.074], [4.575, 7.276, 23.576], [8.068, 5.909, 25.055], [8.001, 2.961, 19.571], [4.527, -0.785, 21.384], [1.102, 1.773, 21.491], [7.986, 4.512, 20.927], [9.815, 5.865, 23.097], [8.078, 8.706, 25.118], [10.671, 9.41, 18.134], [4.518, 7.027, 21.482], [2.861, 9.474, 19.391], [2.822, 4.617, 24.685], [10.193, 1.358, 19.339], [8.068, 2.022, 23.609], [1.096, 4.505, 21.267], [9.675, 0.536, 17.412], [9.82, 4.616, 24.687], [8.192, 10.114, 16.756], [2.858, 4.214, 19.405], [6.326, -0.646, 24.701], [2.827, 0.612, 23.121], [1.135, 3.032, 19.911], [9.823, 8.394, 23.295], [2.826, -0.646, 24.698], [9.891, 3.977, 19.467], [2.784, 0.337, 20.976], [4.47, 8.32, 19.899], [2.812, 6.979, 19.363], [4.602, 5.472, 17.636], [7.976, 8.137, 18.939], [8.687, -0.025, 13.57], [2.345, 8.593, 16.312], [6.253, 1.698, 19.621], [8.443, 2.213, 17.702], [8.565, 7.656, 15.612], [8.416, 5.872, 11.839], [6.011, 0.652, 17.328], [3.156, 2.225, 14.129], [7.475, 3.441, 15.417], [2.852, 1.737, 19.506]]}, "run_times": ["melt and quench of 2 cells with the learned potential PET-MAD, 64 runs (156 atoms): 1,880 to 4,487 s each on 4 vCPUs (AMD EPYC, Intel Xeon).", "r²SCAN relaxation, 124 runs (156 atoms): 123 to 1,184 s each on 16 vCPUs (AMD EPYC, Intel Xeon).", "HSE06 single point, 4 runs (156 atoms): 455 to 1,571 s each on 16 vCPUs (AMD EPYC, Intel Xeon)."]}